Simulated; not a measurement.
{"formula": "Na4ScNp3N8", "space_group": "C2/m", "property": "magnetic ground state among collinear orders", "method": {"name": "r²SCAN", "program": "dft", "known_error": "On compounds of Ce, Yb and the actinides in our tests, it told rightly whether a magnet has a net moment or is an antiferromagnet in 29 of 41, and gave moments to 30 of 43 that have no magnetic order."}, "notes": ["The moments are spins alone, and a site's is that within a sphere whose radius is about 0.4 of its atom's shortest bond.", "A label such as Np2 counts that element's sites, in the structure's order.", "The values with spin–orbit coupling rest on a further run, with no atom moved and the spins started along c. All the others leave it out. A small change in an actinide's spin doesn't show that the coupling matters little.", "The polarisation is averaged over about 0.1 eV.", "A partly filled 5f shell has several states in r²SCAN, and a calculation can end in one that is up to 0.1 eV per atom above the lowest, with another gap and another ranking of the magnetic orders. In our tests, r²SCAN's volumes for metals with moments on uranium, plutonium or americium ran from 6% too small to 15% too large. An order of the 5f electrons can distort a crystal far more here than it really does: in our tests it strained a cubic one by 3.5%.", "The moments on neptunium are the spins alone, without the orbital moment, which opposes the spin and is usually as large or larger. The real moments on neptunium, and their order, may be quite different, and in many such metals they vanish.", "The ground state's two gaps alone don't show whether spin–orbit coupling has inverted the bands.", "r²SCAN can give a metal moments that are too large, or that the real one lacks, and can choose the wrong order."], "caution": "Some of these results are doubtful; see the notes after them.", "structure": {"cell": {"a": 11.655, "b": 6.89, "c": 6.896, "beta": 125.76}, "sites": [["Na", "2a", 0, 0, 0], ["Na", "2b", 0, 0.5, 0], ["Na", "4e", 0.25, 0.25, 0], ["Sc", "2c", 0, 0, 0.5], ["Np", "2d", 0, 0.5, 0.5], ["Np", "4f", 0.25, 0.25, 0.5], ["N", "4i", 0.2343, 0, 0.6835], ["N", "4i", 0.2835, 0, 0.3082], ["N", "8j", 0.0284, 0.2562, 0.3159]], "relaxed_in": "r²SCAN", "starting_structure": "a calculated one from the Alexandria database"}, "values": {"magnetic_order": "ferrimagnetic", "kind_of_order_is_decided_in_this_method": false, "net_moment_μB_per_formula_unit": 2.0, "magnetisation_T": 0.1, "site_moments_μB": {"Np2": 1.5, "Np1": -1.03, "N1": -0.13, "N3": -0.04}, "spin_polarisation_at_fermi_level_percent": 100, "whole_band_gap_of_the_insulating_spin_eV": 1.41, "with_spin_orbit": {"sizes_of_spin_moments_μB": {"Np": {"from": 0.91, "to": 1.32}}, "net_spin_moment_μB_per_formula_unit": 1.78}, "without_it_on_the_same_k_points": {"sizes_of_spin_moments_μB": {"Np": {"from": 1.04, "to": 1.5}}, "net_spin_moment_μB_per_formula_unit": 2.0}, "list_of_orders_from_another_structure_or_filling": [{"order": "the ground state's order (spins opposed in 2/3 of the Np–Np pairs at 3.40 Å, 2/3 at 5.90 Å and 2/3 at 5.93 Å)", "energy_meV_per_magnetic_atom": -10.0}, {"order": "spins opposed in 1/3 of the Np–Np pairs at 3.40 Å, 2/3 at 5.90 Å and 1/3 at 5.93 Å", "energy_meV_per_magnetic_atom": -8.4}, {"order": "spins opposed in 2/3 of the Np–Np pairs at 3.40 Å, 2/3 at 5.90 Å and 1/3 at 5.93 Å", "energy_meV_per_magnetic_atom": -8.4}, {"order": "parallel spins", "energy_meV_per_magnetic_atom": 0}]}, "ground_state": {"method": "r²SCAN", "program": "dft", "energy_above_hull_meV_per_atom": 8}, "notes_on_the_results": {"notes": ["By their coarse meshes of k-points, the list's energies can be several meV off.", "The runs in the list of orders had another structure, spin state or filling of the orbitals than the ground state, so their energies don't measure the coupling of its spins.", "The crystal's relaxation began in space group R-3m with 16 atoms in the primitive cell, and didn't keep that symmetry.", "The magnetic order is undecided, since the lowest states are too close to rank with confidence. One of them has opposed spins and no net moment, and the values are for another. Spins are opposed in all of the Np1–Np2 pairs at 3.38 Å and in none of the Np2–Np2 pairs at 3.44 Å.", "This is the lowest state found from eight collinear starts. The list's distances and energies, per Np, are from rougher runs with fewer k-points, on the structure to which parallel spins first relaxed. With the two compared states relaxed and with the full k-points, this state lies 5.4 meV per Np below parallel spins. The list leaves out further states, from +0.4 up.", "Parallel spins gain 26 meV per Np by a distortion that changes the crystal's symmetry, to which an opposed order led, and the comparison allows for that. Much of that gain may come from another filling of the f orbitals, and not from the atoms' moves.", "It is a half-metal, with its gap in the minority spin. DFT can miss strong correlation in the 5f bands of neptunium, so the real states at the Fermi level may be quite different.", "The ground state's bands, in r²SCAN, touch or overlap only slightly, and that functional can close a real gap."]}}